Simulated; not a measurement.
{"formula": "Y2Cr2Si2C", "space_group": "C2/m", "property": "surface energy and work function", "of": {"face": "(1 0 0)", "terminations": ["Y, with C at 0.59 Å beneath it as cut", "Si, with Cr at 0.55 Å beneath it as cut"]}, "method": {"name": "r²SCAN on a slab", "program": "dft", "known_error": "In our r²SCAN tests on four faces of Fe and Ni, work functions were 0.25 to 1.0 eV too low, and Fe's mean surface energy matched measurement; other magnets' are untested."}, "notes": ["The slab was started in the crystal's magnetic order, and no other was tried at the face.", "The surface stress is rough: in our test on one face of a metal, it went from 0.8 to 1.9 N/m with the mesh and the thickness.", "The moments are sizes, for each element's outermost atoms, however deep those lie. Each is within a sphere whose radius is about 0.4 of its atom's shortest bond, so a change in that bond at the face changes the value by that alone.", "The cut breaks 18.4 Y–Cr (3.17 to 3.27 Å), 18.4 Y–Si (3.01 to 3.06 Å), 3.7 Cr–C (1.90 Å) and 3.7 Si–Si (2.49 Å) bonds per nm², for the two new faces together.", "The slab's two sides differ, so its energy and stress are their means, and any pair of numbers is in the order of the terminations.", "The slab is bare and stoichiometric. A learned potential (PET-OMat) chose its cut and starting positions, from which r²SCAN relaxed it, with its middle held. A reconstruction may have been missed, and no other thickness was tried.", "The remaining notes are on the crystal's structure and ground state.", "r²SCAN can give a metal moments that are too large, or that the real one lacks, and can choose the wrong order."], "structure": {"cell": {"a": 10.726, "b": 3.901, "c": 6.968, "beta": 126.7}, "sites": [["Y", "4i", 0.4315, 0, 0.7061], ["Cr", "4i", 0.2038, 0, 0.0814], ["Si", "4i", 0.1394, 0, 0.6763], ["C", "2a", 0, 0, 0]], "relaxed_in": "r²SCAN", "starting_structure": "a calculated one from the Open Quantum Materials Database", "slab": {"atoms": 42, "thickness_A": 12.9, "surface_cell": {"a": 3.9, "b": 13.94, "gamma": 90.0}}}, "values": {"mean_surface_energy_J_per_m2": 1.99, "work_function_eV": [2.5, 4.37], "mean_tensile_surface_stress_averaged_over_directions_N_per_m": 0.8, "outer_atoms_move_out_from_slab_middle_A": [{"Y": -0.15}, {"Si": -0.27}], "moment_within_spheres_of_topmost_atoms_μB": [{"Cr": 1.74}, {"Cr": 3.38}], "their_moment_within_spheres_in_the_crystal_μB": [{"Cr": 1.94}, {"Cr": 1.94}]}, "ground_state": {"method": "r²SCAN", "program": "dft", "energy_above_hull_meV_per_atom": 0, "magnetic_order": "antiferromagnetic"}, "notes_on_the_results": {"notes": ["Another cut of this face gives 2.01 J/m², as the mean of its two sides."]}, "run_times": {"this_property": ["The learned potential PET-OMat, first guess at the structure, which DFT may not use (14 atoms): 17 s on 4 vCPUs (Intel Xeon).", "The learned potential PET-OMat, screening and relaxations of candidate slabs, 3 runs (at most 96 atoms): from 27 s (1 face) to 2.1 min (14 faces) on 16 vCPUs, summing to 3.6 min.", "r²SCAN relaxation in a fixed cell, 5 runs (spin-polarised, cell with vacuum): from 47 s (28 atoms, 40 k-points, 5 steps) to 6.1 min (84 atoms, 15 k-points, 7 steps) on 16 vCPUs (AMD EPYC), summing to 13 min.", "r²SCAN single point, 10 runs (spin-polarised): from 43 s (14 atoms, 1,372 k-points) to 3.3 min (84 atoms, 28 k-points, cell with vacuum) on 16 vCPUs, summing to 15 min.", "Together these used 8.6 vCPU-hours.", "These runs were for 5 cuts of its faces together."]}}